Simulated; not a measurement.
{"formula": "Sr5V3O12F", "space_group": "P6_3/m", "property": "Raman spectrum", "method": {"name": "harmonic modes at Γ, from force constants, Born charges and Raman tensors by perturbation theory in r²SCAN, with Placzek's formula for a powder's areas at 532 nm and 300 K, off resonance", "program": "The DFT code, with our own scripts for the modes, their symmetries and their areas", "known_error": "In our tests on 40 insulators, half of 110 measured Raman lines were met within 1.4%, and nine in ten within 7%; the line of largest area was the one that is measured strongest in 8 of 10 crystals (whose spectra we took from memory), and no efficiency was set against a measured one."}, "notes": ["Strongest means of largest area. Widths aren't calculated, and a narrow line may stand taller.", "Only a few kinds of bond are examined in naming a mode's motion, so it may also stretch others.", "The remaining notes are on the crystal's structure and ground state.", "In our tests on thirteen oxides of pentavalent V, the gap in r²SCAN was from 13% narrower than the measured one to 30% wider, and more often wider."], "caution": "Some of these results are doubtful; see the notes after them.", "structure": {"cell": {"a": 10.008, "c": 7.43}, "sites": [["Sr", "4f", "1/3", "2/3", 0.0011], ["Sr", "6h", 0.0097, 0.2494, 0.25], ["V", "6h", 0.3991, 0.3678, 0.25], ["O", "6h", 0.1656, 0.6825, 0.25], ["O", "6h", 0.5297, 0.1268, 0.25], ["O", "12i", 0.0918, 0.3411, 0.5675], ["F", "2a", 0, 0, 0.25]], "relaxed_in": "r²SCAN", "starting_structure": "a calculated one from the Materials Project"}, "values": {"lines_allowed_by_symmetry": 33, "strongest_line_cm-1": 876, "strongest_line_percent_of_area": 26, "strongest_line_efficiency_1e-9_per_cm_per_sr": 120, "total_efficiency_1e-9_per_cm_per_sr": 460, "lines": [{"frequency_cm-1": 32, "symmetry": "E1g", "area_percent_of_strongest": null, "kinetic_energy_and_motion": "Sr 48%, O 44%"}, {"frequency_cm-1": 69, "symmetry": "E2g", "area_percent_of_strongest": 10, "kinetic_energy_and_motion": "Sr 71%, O 21%"}, {"frequency_cm-1": 89, "symmetry": "E1g", "area_percent_of_strongest": "<1", "kinetic_energy_and_motion": "Sr 74%, O 16%"}, {"frequency_cm-1": 92, "symmetry": "E2g", "area_percent_of_strongest": 4, "kinetic_energy_and_motion": "Sr 69%"}, {"frequency_cm-1": 107, "symmetry": "Ag", "area_percent_of_strongest": 3, "kinetic_energy_and_motion": "Sr 64%, O 19%, V 18%"}, {"frequency_cm-1": 128, "symmetry": "E2g", "area_percent_of_strongest": 1, "kinetic_energy_and_motion": "O 40%, Sr 39%, V 20%; shifts VO₄ groups"}, {"frequency_cm-1": 129, "symmetry": "Ag", "area_percent_of_strongest": "<1", "kinetic_energy_and_motion": "Sr 45%, O 35%, V 20%"}, {"frequency_cm-1": 139, "symmetry": "E1g", "area_percent_of_strongest": "<1", "kinetic_energy_and_motion": "O 58%, Sr 41%; turns VO₄ groups"}, {"frequency_cm-1": 157, "symmetry": "E2g", "area_percent_of_strongest": "<1", "kinetic_energy_and_motion": "Sr 58%, O 22%, V 19%"}, {"frequency_cm-1": 161, "symmetry": "Ag", "area_percent_of_strongest": 1, "kinetic_energy_and_motion": "O 37%, Sr 34%, V 28%; shifts VO₄ groups"}, {"frequency_cm-1": 164, "symmetry": "Ag", "area_percent_of_strongest": 2, "kinetic_energy_and_motion": "Sr 92%"}, {"frequency_cm-1": 172, "symmetry": "E1g", "area_percent_of_strongest": 3, "kinetic_energy_and_motion": "O 46%, Sr 27%, V 27%"}, {"frequency_cm-1": 182, "symmetry": "E2g", "area_percent_of_strongest": "<1", "kinetic_energy_and_motion": "O 54%, Sr 32%"}, {"frequency_cm-1": 201, "symmetry": "Ag", "area_percent_of_strongest": 6, "kinetic_energy_and_motion": "Sr 53%, O 29%, V 18%"}, {"frequency_cm-1": 203, "symmetry": "E2g", "area_percent_of_strongest": 6, "kinetic_energy_and_motion": "O 59%, V 20%, Sr 20%"}, {"frequency_cm-1": 209, "symmetry": "Ag", "area_percent_of_strongest": 3, "kinetic_energy_and_motion": "O 89%; turns VO₄ groups"}, {"frequency_cm-1": 248, "symmetry": "E1g", "area_percent_of_strongest": 4, "kinetic_energy_and_motion": "O 85%; turns VO₄ groups"}, {"frequency_cm-1": 272, "symmetry": "E2g", "area_percent_of_strongest": 4, "kinetic_energy_and_motion": "F 88%"}, {"frequency_cm-1": 346, "symmetry": "E1g", "area_percent_of_strongest": 82, "kinetic_energy_and_motion": "O 97%; bends VO₄ groups"}, {"frequency_cm-1": 347, "symmetry": "Ag", "area_percent_of_strongest": 5, "kinetic_energy_and_motion": "O 88%; bends VO₄ groups"}, {"frequency_cm-1": 359, "symmetry": "E2g", "area_percent_of_strongest": 45, "kinetic_energy_and_motion": "O 97%; bends VO₄ groups"}, {"frequency_cm-1": 390, "symmetry": "E2g", "area_percent_of_strongest": 8, "kinetic_energy_and_motion": "O 74%, V 23%; bends VO₄ groups"}, {"frequency_cm-1": 390, "symmetry": "E1g", "area_percent_of_strongest": 2, "kinetic_energy_and_motion": "O 86%; bends VO₄ groups"}, {"frequency_cm-1": 399, "symmetry": "Ag", "area_percent_of_strongest": 19, "kinetic_energy_and_motion": "O 85%; bends VO₄ groups"}, {"frequency_cm-1": 426, "symmetry": "Ag", "area_percent_of_strongest": 2, "kinetic_energy_and_motion": "O 82%, V 17%; bends VO₄ groups"}, {"frequency_cm-1": 433, "symmetry": "E2g", "area_percent_of_strongest": 1, "kinetic_energy_and_motion": "O 85%; bends VO₄ groups"}, {"frequency_cm-1": 813, "symmetry": "E2g", "area_percent_of_strongest": 5, "kinetic_energy_and_motion": "O 66%, V 34%; stretches V–O antisymmetrically"}, {"frequency_cm-1": 827, "symmetry": "Ag", "area_percent_of_strongest": 23, "kinetic_energy_and_motion": "O 73%, V 27%; stretches V–O antisymmetrically"}, {"frequency_cm-1": 834, "symmetry": "E2g", "area_percent_of_strongest": "<1", "kinetic_energy_and_motion": "O 71%, V 29%; stretches V–O antisymmetrically"}, {"frequency_cm-1": 834, "symmetry": "E1g", "area_percent_of_strongest": 6, "kinetic_energy_and_motion": "O 67%, V 33%; stretches V–O antisymmetrically"}, {"frequency_cm-1": 853, "symmetry": "Ag", "area_percent_of_strongest": 28, "kinetic_energy_and_motion": "O 72%, V 27%; stretches V–O antisymmetrically"}, {"frequency_cm-1": 873, "symmetry": "E2g", "area_percent_of_strongest": "<1", "kinetic_energy_and_motion": "O 94%; stretches V–O"}, {"frequency_cm-1": 876, "symmetry": "Ag", "area_percent_of_strongest": 100, "kinetic_energy_and_motion": "O 87%; stretches V–O"}], "optical_modes_by_where_symmetry_allows_them": {"Raman": "12Ag + 8E1g + 13E2g", "infrared": "8Au + 12E1u", "neither Raman nor infrared": "9Bg + 12Bu + 8E2u"}, "mean_electronic_permittivity": 3.21}, "ground_state": {"method": "r²SCAN", "program": "dft", "energy_above_hull_meV_per_atom": 0, "magnetic_order": "none"}, "notes_on_the_results": {"notes": ["Its lines under 50 cm⁻¹ aren't counted among the strongest, in the shares or in the efficiencies. They lie close to the laser's own line, and their areas go nearly as the inverse square of an unsure frequency. As calculated, and in percent of the strongest line above 50 cm⁻¹, the area is 58 at 32 cm⁻¹.", "The line at 346 cm⁻¹ is 82% as strong as the strongest, so a small error could make them change places.", "In the vibration at 876 cm⁻¹, with the largest move of an atom taken as 0.1 Å, the first-order changes of length include +0.01 to +0.12 Å for V–O (1.70 to 1.72 Å long) and −0.08 to +0.01 Å for Sr–O (2.51 to 2.97 Å long, and changing most at 2.52).", "For the three strongest lines above 50 cm⁻¹, the sites with at least 15% of the kinetic energy are: O3 (83%) in the Ag line at 876 cm⁻¹; O3 (39%), O2 (31%) and O1 (27%) in the E1g line at 346 cm⁻¹; O2 (51%), O1 (23%) and O3 (23%) in the E2g line at 359 cm⁻¹. An element's sites are numbered in the structure's order.", "A separate calculation of its harmonic spectrum, by frozen waves, found no imaginary mode at its own wavevectors."]}, "run_times": {"this_property": ["r²SCAN DFPT Γ-point phonons, permittivity and Born charges with their ground state (42 atoms, 3×3×3 k-mesh, further k-points of its own for the field's response): 3.0 min on 16 vCPUs (AMD EPYC).", "r²SCAN DFPT Raman tensors and χ⁽²⁾ with their ground state (42 atoms, 12 k-points, further k-points of its own for the field's response): 3.3 min on 16 vCPUs (AMD EPYC).", "Together these used 1.7 vCPU-hours."]}}